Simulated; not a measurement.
{"material": "Pb(001) on Mo₂N(101) (anti-anatase structure)", "family": "metal films on conducting carbides and nitrides", "design": {"metal": "Pb(001)", "substrate": "Mo2N(101)"}, "interface": "Pb(001) on Mo₂N(101) (anti-anatase structure)", "metal_structure": "fcc", "model": "A clean film on a clean face, at 0 K. It is strained to a common cell with at least six of its atoms to a layer, and never to a smaller one or a multiple of that, even where the two lattices match, so it usually meets the face at many different sites. The work of adhesion is the work to part them, or twice the metal's surface energy if that is less. The contact angle follows from it by the Young–Dupré equation.", "method": "r²SCAN+rVV10 with PAW at 450 eV, in the DFT code. The learned potential PET-MAD searched for the face's reconstruction and the film's placing, and DFT relaxed the lowest that it found, with the ceramic's lower half held and the film's outer layers rigid. There is no dipole correction. Each material's crystal and surface energy, and an insulator's band edges, were calculated once beforehand, and aren't among this design's timed runs.", "check_against_measurements": {"summary": "The work of adhesion was compared with published wetting, mostly read at second hand (Samsonov 1980, Xiao 1996, Nicholas 1998, Frage 2002, and others). Nearly all is of liquid drops, whose works were divided by 0.78, the median ratio of the liquids' measured tensions to the calculated surface energies. Only six pairs on these crystals were scored, too few for a verdict. Changes between Ag, Cu, Co and Ni on TiN were 0.89 J/m² off, against 1.68 for predicting none. The one change of substrate was 2.7 J/m² off, against a single doubtful angle for Co on ZrN, so the least change is supported only for a change of metal. On TiN and TiC, Ag, Cu, Co and Sn came out 0.5 to 1.2 J/m² too high. Pairs that reacted in the laboratory or were disputed were left out, though some are allowed here, such as Co on TiC. The angle was not scored, and the height is unchecked. Those six are all on the rock salt structure. Two that were found later, Cu on Mo₂C and Ag on Ti₂SnC, were missed by 0.1 and 0.2 J/m². The second was calculated to wet fully, so its value is just twice silver's surface energy. The other structures are unchecked, as are films of Sb, Bi and compounds.", "properties": {"work of adhesion": {"bar": "missed, with an error in a change of 1.30 J/m² where at most 0.45 was allowed, on 4 independent changes where 8 were needed", "least_change_taken_as_resolved": "1.5 J/m²"}}}, "caution": "Some of these results are doubtful; see the notes after them.", "work_of_adhesion_J_per_m2": 0.93, "work_to_part_J_per_m2": 1.65, "work_to_part_before_sides_relax_J_per_m2": 2.17, "work_to_part_by_PET_MAD_J_per_m2": 1.21, "given_back_as_sides_relax_J_per_m2": {"film": 0.39, "ceramic": 0.13}, "contact_angle_degrees": 0, "metal_surface_energy_J_per_m2": 0.47, "ceramic_surface_energy_mean_of_both_faces_J_per_m2": 2.63, "first_layer_above_highest_ceramic_atom_angstrom": 1.8, "first_layer_to_nearest_ceramic_atom": {"Pb–Mo": {"least_angstrom": 2.92, "mean_angstrom": 3.0, "film_atoms": 8, "film_atoms_near_the_least": 8, "near_means_within_angstrom": 0.35}, "Pb–N": {"least_angstrom": 2.43, "mean_angstrom": 2.91, "film_atoms": 8, "film_atoms_near_the_least": 4, "near_means_within_angstrom": 0.35}}, "in_the_top_angstrom_of_a_cell_of_the_bare_face": "1 N and 1 Mo", "area_angstrom2": 95.3, "film_principal_strains": [-0.0016, -0.0278], "angle_as_laid_between_film_shortest_in_plane_bond_and_face_shortest_repeat_degrees": 9.2, "k_mesh": [3, 2, 1], "crystals": ["Mo₂N is indexed in I41/amd, with a = 4.248 Å, c = 7.903 Å, as DFT relaxed it. It started from the Crystallography Open Database's entry 1541975, which PET-MAD relaxed first."], "structure_relaxed_by_PET_MAD": {"cell_angstrom": [[1.329, -7.678, 0.0], [11.745, 3.839, 0.0], [0.0, 0.0, 31.181]], "elements": ["Mo", "Mo", "Mo", "Mo", "Mo", "N", "N", "N", "N", "N", "N", "N", "N", "N", "N", "Mo", "Mo", "Mo", "Mo", "Mo", "Mo", "Mo", "Mo", "Mo", "Mo", "Mo", "Mo", "Mo", "Mo", "Mo", "Mo", "Mo", "Mo", "Mo", "Mo", "N", "N", "N", "N", "N", "N", "N", "N", "N", "N", "Mo", "Mo", "Mo", "Mo", "Mo", "Mo", "Mo", "Mo", "Mo", "Mo", "Mo", "Mo", "Mo", "Mo", "Mo", "Mo", "Mo", "Mo", "Mo", "Mo", "N", "N", "N", "N", "N", "N", "N", "N", "N", "N", "Mo", "Mo", "Mo", "Mo", "Mo", "Mo", "Mo", "Mo", "Mo", "Mo", "Mo", "Mo", "Mo", "Mo", "Mo", "Pb", "Pb", "Pb", "Pb", "Pb", "Pb", "Pb", "Pb", "Pb", "Pb", "Pb", "Pb", "Pb", "Pb", "Pb", "Pb", "Pb", "Pb", "Pb", "Pb", "Pb", "Pb", "Pb", "Pb", "Pb", "Pb", "Pb", "Pb", "Pb", "Pb", "Pb", "Pb"], "positions_angstrom": [[7.712, -3.659, 5.693], [2.749, -3.659, 5.693], [9.53, 0.18, 5.693], [4.566, 0.18, 5.693], [12.676, -3.659, 5.693], [8.622, -1.743, 5.5], [3.659, -1.743, 5.5], [10.44, 2.096, 5.5], [6.805, -5.582, 5.5], [1.841, -5.582, 5.5], [6.029, -2.866, 6.407], [1.065, -2.866, 6.407], [7.846, 0.973, 6.407], [4.211, -6.705, 6.407], [10.993, -2.866, 6.407], [6.982, -0.969, 6.519], [2.019, -0.969, 6.519], [8.8, 2.87, 6.519], [5.165, -4.809, 6.519], [11.946, -0.969, 6.519], [4.441, -2.111, 7.386], [11.222, 1.728, 7.386], [6.259, 1.728, 7.386], [2.624, -5.95, 7.386], [9.405, -2.111, 7.386], [7.096, -3.372, 8.244], [2.132, -3.372, 8.244], [8.913, 0.467, 8.244], [3.949, 0.467, 8.244], [12.059, -3.372, 8.244], [6.473, -0.724, 9.161], [1.509, -0.724, 9.161], [9.619, -4.564, 9.161], [4.655, -4.564, 9.161], [11.436, -0.724, 9.161], [5.451, -2.593, 9.241], [0.487, -2.593, 9.241], [7.268, 1.246, 9.241], [3.633, -6.432, 9.241], [10.414, -2.593, 9.241], [7.934, -3.756, 10.17], [2.971, -3.756, 10.17], [9.752, 0.083, 10.17], [4.788, 0.083, 10.17], [12.898, -3.756, 10.17], [8.756, -1.795, 10.222], [3.792, -1.795, 10.222], [10.573, 2.044, 10.222], [6.938, -5.634, 10.222], [1.974, -5.634, 10.222], [6.215, -2.955, 11.193], [1.3, -2.952, 11.208], [8.055, 0.886, 11.179], [3.112, 0.886, 11.196], [11.203, -2.969, 11.186], [5.83, -0.413, 12.008], [0.917, -0.406, 11.984], [8.96, -4.255, 12.012], [3.988, -4.274, 12.031], [10.829, -0.431, 11.947], [8.136, -1.514, 12.914], [3.224, -1.505, 13.037], [10.072, 2.289, 12.803], [6.302, -5.326, 12.94], [1.284, -5.319, 13.053], [7.242, -3.465, 12.932], [2.339, -3.498, 12.987], [9.137, 0.348, 12.857], [4.172, 0.36, 12.984], [12.277, -3.468, 12.897], [6.114, -1.446, 15.761], [0.595, -1.607, 15.818], [8.484, 2.986, 15.235], [4.056, -5.392, 15.775], [10.296, -1.778, 15.748], [5.662, -2.634, 14.04], [0.754, -2.751, 14.054], [7.711, 1.306, 13.976], [3.949, -6.565, 14.059], [10.589, -2.995, 14.002], [8.093, -3.947, 14.705], [3.35, -3.87, 14.747], [10.167, -0.165, 14.524], [5.349, 0.004, 14.688], [0.242, -0.013, 14.601], [8.095, -1.522, 15.512], [2.605, -1.385, 15.586], [10.208, 2.158, 15.622], [6.022, -5.289, 15.58], [0.557, -5.446, 15.613], [9.443, -11.072, 17.89], [8.489, -6.493, 17.097], [11.334, -4.038, 18.295], [11.501, -7.696, 17.749], [14.334, -2.857, 17.282], [13.35, 0.36, 17.518], [17.96, -6.76, 17.263], [5.525, -7.534, 17.697], [6.194, -4.359, 20.386], [8.11, -8.69, 20.052], [9.371, -5.563, 20.537], [11.461, -9.496, 20.49], [12.842, -6.075, 20.503], [13.48, -2.652, 20.483], [16.079, -7.159, 20.429], [16.711, -3.823, 20.766], [9.419, -10.766, 23.204], [10.389, -7.407, 23.204], [11.359, -4.048, 23.204], [13.658, -8.367, 23.204], [14.627, -5.008, 23.204], [15.597, -1.648, 23.204], [17.896, -5.967, 23.204], [7.121, -6.447, 23.204], [5.972, -4.288, 25.681], [8.27, -8.607, 25.681], [9.24, -5.248, 25.681], [11.538, -9.567, 25.681], [12.508, -6.207, 25.681], [13.478, -2.848, 25.681], [15.777, -7.167, 25.681], [16.746, -3.808, 25.681]]}, "structure_relaxed_by_DFT": {"cell_angstrom": [[1.329, -7.678, 0.0], [11.745, 3.839, 0.0], [0.0, 0.0, 31.181]], "elements": ["Mo", "Mo", "Mo", "Mo", "Mo", "N", "N", "N", "N", "N", "N", "N", "N", "N", "N", "Mo", "Mo", "Mo", "Mo", "Mo", "Mo", "Mo", "Mo", "Mo", "Mo", "Mo", "Mo", "Mo", "Mo", "Mo", "Mo", "Mo", "Mo", "Mo", "Mo", "N", "N", "N", "N", "N", "N", "N", "N", "N", "N", "Mo", "Mo", "Mo", "Mo", "Mo", "Mo", "Mo", "Mo", "Mo", "Mo", "Mo", "Mo", "Mo", "Mo", "Mo", "Mo", "Mo", "Mo", "Mo", "Mo", "N", "N", "N", "N", "N", "N", "N", "N", "N", "N", "Mo", "Mo", "Mo", "Mo", "Mo", "Mo", "Mo", "Mo", "Mo", "Mo", "Mo", "Mo", "Mo", "Mo", "Mo", "Pb", "Pb", "Pb", "Pb", "Pb", "Pb", "Pb", "Pb", "Pb", "Pb", "Pb", "Pb", "Pb", "Pb", "Pb", "Pb", "Pb", "Pb", "Pb", "Pb", "Pb", "Pb", "Pb", "Pb", "Pb", "Pb", "Pb", "Pb", "Pb", "Pb", "Pb", "Pb"], "positions_angstrom": [[7.712, -3.659, 5.693], [2.749, -3.659, 5.693], [9.53, 0.18, 5.693], [4.566, 0.18, 5.693], [12.676, -3.659, 5.693], [8.622, -1.743, 5.5], [3.659, -1.743, 5.5], [10.44, 2.096, 5.5], [6.805, -5.582, 5.5], [1.841, -5.582, 5.5], [6.029, -2.866, 6.407], [1.065, -2.866, 6.407], [7.846, 0.973, 6.407], [4.211, -6.705, 6.407], [10.993, -2.866, 6.407], [6.982, -0.969, 6.519], [2.019, -0.969, 6.519], [8.8, 2.87, 6.519], [5.165, -4.809, 6.519], [11.946, -0.969, 6.519], [4.441, -2.111, 7.386], [11.222, 1.728, 7.386], [6.259, 1.728, 7.386], [2.624, -5.95, 7.386], [9.405, -2.111, 7.386], [7.096, -3.372, 8.244], [2.132, -3.372, 8.244], [8.913, 0.467, 8.244], [3.949, 0.467, 8.244], [12.059, -3.372, 8.244], [6.473, -0.724, 9.161], [1.509, -0.724, 9.161], [9.619, -4.564, 9.161], [4.655, -4.564, 9.161], [11.436, -0.724, 9.161], [5.451, -2.593, 9.241], [0.487, -2.593, 9.241], [7.268, 1.246, 9.241], [3.633, -6.432, 9.241], [10.414, -2.593, 9.241], [7.934, -3.756, 10.17], [2.971, -3.756, 10.17], [9.752, 0.083, 10.17], [4.788, 0.083, 10.17], [12.898, -3.756, 10.17], [8.756, -1.795, 10.222], [3.792, -1.795, 10.222], [10.573, 2.044, 10.222], [6.938, -5.634, 10.222], [1.974, -5.634, 10.222], [6.242, -2.958, 11.177], [1.327, -2.939, 11.174], [8.067, 0.881, 11.159], [3.134, 0.884, 11.176], [11.22, -2.963, 11.159], [5.823, -0.389, 11.994], [0.914, -0.435, 11.981], [8.958, -4.254, 12.005], [3.997, -4.26, 12.002], [10.83, -0.457, 11.948], [8.082, -1.493, 12.891], [3.174, -1.473, 13.018], [10.011, 2.302, 12.761], [6.25, -5.276, 12.945], [1.336, -5.344, 13.005], [7.227, -3.45, 12.939], [2.341, -3.496, 12.974], [9.112, 0.347, 12.84], [4.153, 0.379, 13.003], [12.27, -3.495, 12.882], [6.118, -1.438, 15.716], [0.552, -1.681, 15.751], [8.477, 2.958, 15.211], [4.044, -5.382, 15.706], [10.35, -1.767, 15.669], [5.69, -2.629, 14.064], [0.719, -2.78, 13.961], [7.702, 1.277, 13.983], [3.927, -6.552, 14.056], [10.612, -2.944, 13.941], [8.088, -3.939, 14.723], [3.351, -3.834, 14.733], [10.133, -0.137, 14.522], [5.374, 0.06, 14.656], [0.251, -0.032, 14.589], [8.079, -1.556, 15.519], [2.526, -1.446, 15.6], [10.194, 2.171, 15.599], [5.985, -5.3, 15.63], [0.595, -5.387, 15.516], [9.376, -11.098, 17.833], [8.471, -6.482, 17.029], [11.325, -4.113, 18.239], [11.45, -7.749, 17.683], [14.268, -2.862, 17.268], [13.323, 0.307, 17.556], [17.932, -6.721, 17.214], [5.478, -7.523, 17.617], [6.125, -4.279, 20.412], [8.25, -8.623, 20.09], [9.344, -5.434, 20.519], [11.582, -9.513, 20.454], [12.69, -6.166, 20.463], [13.52, -2.815, 20.44], [15.976, -7.21, 20.431], [16.803, -3.854, 20.682], [9.478, -10.789, 23.022], [10.448, -7.43, 23.022], [11.418, -4.07, 23.022], [13.717, -8.39, 23.022], [14.686, -5.03, 23.022], [15.656, -1.671, 23.022], [17.955, -5.99, 23.022], [7.18, -6.47, 23.022], [6.031, -4.31, 25.499], [8.329, -8.629, 25.499], [9.299, -5.27, 25.499], [11.598, -9.589, 25.499], [12.567, -6.23, 25.499], [13.537, -2.871, 25.499], [15.836, -7.19, 25.499], [16.806, -3.83, 25.499]]}, "work_of_adhesion_is_capped": "The calculated work to part is larger than the metal's own work of cohesion, so the work of adhesion is the latter. The work to part is the interface's, and a margin of under about 0.1 J/m² doesn't settle which would break first.", "notes_on_the_results": {"warnings": ["The first layer's atoms have moved sideways against one another by 1.5 Å in rms, so that layer has turned or rearranged under the rest of the film, and the results are for that structure. In PET-MAD this placing takes 1.21 J/m² to part, against a median of 1.17 for all 16."]}, "run_times": ["search of a film's placings with PET-MAD (122 atoms): 99 s on 16 vCPUs (Intel Xeon).", "r²SCAN+rVV10 relaxation of a slab, 6 runs (32 to 122 atoms): 45 to 347 s each on 16 vCPUs (AMD EPYC, Intel Xeon)."]}